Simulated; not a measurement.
{"formula": "Ba5(BO3)3F", "space_group": "Pnma", "property": "the band gap in LAK, TASK, mTASK or HLE17, semilocal stand-ins for a hybrid", "method": {"name": "a meta-GGA made for gaps, starting from the crystal as relaxed in r²SCAN", "program": "VASP 6.6.1", "settings": {"functional": "HLE17"}, "run_in": "HLE17", "in_general": "Each meta-GGA is self-consistent on the ground state's structure and magnetic order, without spin–orbit coupling. Against measured gaps, our mean signed errors for s–p semiconductors and for insulators over 4.5 eV were: TASK +0.1 and −0.5 eV, mTASK +0.4 and +0.5, LAK −0.2 and −2.4, HLE17 −0.3 and −1.7, and r²SCAN −0.6 and −2.5. All were low for oxides with empty d shells, and TASK averaged −0.7 in oxides and fluorides. VASP gives the levels, and our own scripts find the band edges. Any check in GPAW calls Libxc through a wrapper of our own for LAK and HLE17, and makes some of its PAW files afresh.", "caveats": ["HLE17's authors scaled its exchange and correlation empirically, partly to match semiconductors' measured band gaps, and this crystal may have been among those used."]}, "values": {"band_gap_in_HLE17_in_eV": 5.68, "excess_of_the_least_direct_gap_over_the_band_gap_in_HLE17_in_eV": 0}, "structure": {"cell": {"a": 7.634, "b": 14.835, "c": 10.304}, "sites": [["Ba", "4c", 0.2125, 0.25, 0.021], ["Ba", "8d", 0.0258, 0.6103, 0.2525], ["Ba", "8d", 0.2463, 0.1194, 0.3739], ["B", "4c", 0.2212, 0.25, 0.6145], ["B", "8d", 0.1986, 0.0403, 0.0602], ["O", "4c", 0.067, 0.25, 0.5452], ["O", "4c", 0.2194, 0.25, 0.7493], ["O", "4c", 0.3801, 0.25, 0.5507], ["O", "8d", 0.0919, 0.0892, 0.1429], ["O", "8d", 0.2211, 0.0374, 0.6048], ["O", "8d", 0.2252, 0.0681, 0.9332], ["F", "4c", 0.3958, 0.25, 0.2356]], "relaxed_in": "r²SCAN", "starting_structure": "a measured one from the Crystallography Open Database"}, "notes_on_the_results": {"notes": ["Band gap in HLE17, by VASP, on the structure that r²SCAN gave: 5.68 eV, direct, at Γ.", "Band gap in r²SCAN itself, by our DFT code in the ground state: 4.63 eV, direct, at Γ."]}, "run_times": {"this_calculation": ["VASP, HLE17 ground state and band-edge search (72 atoms, 12 k-points): 2.2 h on 16 vCPUs (AMD EPYC)."]}}